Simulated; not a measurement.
{"material": "amorphous Al₂Ba₂O₅ on monolayer MoS₂", "family": "amorphous insulators on monolayer channels", "design": {"channel": "MoS2", "host": "Al", "guest": "Ba", "share": 0.5, "nitrogen": 0}, "what": "one periodic stack of amorphous Al₂Ba₂O₅ and monolayer MoS₂, with two interfaces", "formula": "Al26Ba26Mo12H8O69S24", "method": "A stack is periodic, with one perfect trigonal prismatic sheet of 12 formula units between the two faces of a film of the insulator. The film was melted and quenched alone by the learned potential PET-MAD, with every mass set to 25 u, and four hydrogens on each face, which extra anions balance (two H₂O in an oxide). Restraints kept it within 21 Å, the anions apart, and each hydrogen on an anion near its face. That potential, with D3's dispersion, laid the sheet on the film and set the stack's height. Then r²SCAN+rVV10 relaxed its atoms for up to about eight steps at Γ, and r²SCAN at one other k-point lined up the sheet and the film's middle by the potentials at their atoms. The insulator's edges are medians over 6 cells of the glass alone, which PET-MAD quenched and r²SCAN relaxed. They are from PBE0 with 1/ε∞ of exact exchange, in one snapshot of PET-MAD's zero-point and 300 K vibrations. The sheet is cut from the 2H crystal, as r²SCAN+rVV10 relaxes that. Its edges are the free sheet's in HSE06, each moved as spin–orbit coupling moves r²SCAN's. The code is our DFT code, but for the crystal, the spin–orbit shifts and the glass's ε∞, which are VASP's.", "check_against_measurements": {"summary": "This method failed its check, against 20 barriers for holes by photoemission on MoS₂ and WS₂ of one or more layers. A change of insulator was 1.31 eV off (root mean square), where 0.5 was allowed and predicting no change gives 1.28. The values were 1.0 eV off, and the worst, one each of TiO₂ and ZnO, 2.5 eV. Three changes of channel on silica were 0.95 eV off, against 0.57. Six conduction edges by internal photoemission were from 0.4 eV too low to 1.4 eV too high. These figures are from before hydrogen was tethered to the anions in the melt. The channel's gap, which the barrier for electrons subtracts, is unchecked, as are the density, the permittivity and the bonds.", "properties": {}}, "caveats": ["The barriers rest on the dipoles of the film's faces, which the potential and the assumed amount of hydrogen set, and the standard errors leave that out. The potential feels no long-range field, and nothing keeps a film unpolarised. So a stack's barriers are for the film's middle, between faces whose own can differ by 2 eV. An insulator that is grown on a sheet may meet it quite differently, and its screening of the sheet's gap isn't included.", "A stack has a gap if r²SCAN gives it over 0.3 eV at its one k-point. The others are averaged in, and the mean is unsound if they are the majority.", "By our own rule, a cell is partly crystallised if its cations' strongest Bragg peak is over half a perfect crystal's. Glassy ones have 0.15 to 0.4 of it, and some lie between.", "The hybrid's gaps of these glasses can miss those of real films by about 2 eV either way. Silica's is 9.9 eV against a measured 8.9 (Afanas'ev and Stesmans, 2000).", "The quick quench leaves defects in some films, such as molecules of water, or silicon with under four anions."], "against_photoemission": "This very pair wasn't compared. In the check's Al₂O₃ on monolayer MoS₂, the insulator's conduction edge over the channel's valence edge is 0.31 eV above one group's measured value, and the barrier for holes is 0.61 eV below one group's measured value. In the check's Al₂O₃ on multilayer MoS₂, the barrier for holes is within 0.1 eV of the median of 2 series of measurements (whose values span 0.0 eV). In the check's Al₀.₅₇Hf₀.₄₃O₁.₇₂ on multilayer MoS₂, the barrier for holes is 0.18 eV below one group's measured value. In the check's Al₀.₇₁Hf₀.₂₉O₁.₆₅ on multilayer MoS₂, the barrier for holes is 0.25 eV below one group's measured value. This design may miss by another amount.", "this_stack": {"electron_barrier_ev": 3.272, "hole_barrier_ev": 0.193, "r2scan_gap_at_one_k_point_ev": 0.65}, "mean_of_all_stacks": {"electron_barrier_ev": null, "hole_barrier_ev": null, "percent_with_a_gap": 31.25}, "partly_crystallised": false, "strongest_bragg_peak_of_the_cations": 0.202, "closest_pair_across_without_hydrogen": {"atoms": "S–O", "angstrom": 2.71}, "hydrogens_on_no_anion": 0, "oxygens_with_two_or_more_hydrogens": 0, "quench_ps": 15.0, "structure_from_learned_potential": {"lattice_angstrom": [[11.0, 0.0, 0.0], [-5.5, 9.526, 0.0], [0.0, 0.0, 27.192]], "sites_fractional": [["Mo", 0.1867, 0.6737, 0.0586], ["S", 0.8518, 0.3395, 0.0036], ["S", 0.8522, 0.3396, 0.1158], ["Mo", 0.3545, 0.0072, 0.0581], ["S", 0.0194, 0.6719, 0.0021], ["S", 0.0203, 0.675, 0.1156], ["Mo", 0.1868, 0.1755, 0.0577], ["S", 0.8551, 0.8421, 0.0003], ["S", 0.8523, 0.84, 0.1141], ["Mo", 0.3513, 0.5064, 0.0573], ["S", 0.0206, 0.1762, 0.001], ["S", 0.0205, 0.174, 0.1153], ["Mo", 0.5198, 0.8425, 0.0565], ["S", 0.1839, 0.5074, 0.0011], ["S", 0.1883, 0.5084, 0.1158], ["Mo", 0.518, 0.3387, 0.0579], ["S", 0.1876, 0.0073, 0.0014], ["S", 0.1867, 0.008, 0.1145], ["Mo", 0.6864, 0.6738, 0.0563], ["S", 0.3526, 0.3397, 0.0002], ["S", 0.3521, 0.3415, 0.1151], ["Mo", 0.854, 0.0087, 0.0579], ["S", 0.5188, 0.6742, 0.9994], ["S", 0.5205, 0.6762, 0.1124], ["Mo", 0.6844, 0.1726, 0.0589], ["S", 0.351, 0.8403, 0.0003], ["S", 0.3548, 0.8411, 0.1151], ["Mo", 0.8523, 0.5069, 0.0589], ["S", 0.5199, 0.1729, 0.0009], ["S", 0.5184, 0.1737, 0.1157], ["Mo", 0.0199, 0.8396, 0.058], ["S", 0.6864, 0.5046, 0.0004], ["S", 0.6833, 0.5082, 0.1146], ["Mo", 0.0208, 0.3415, 0.059], ["S", 0.6886, 0.0103, 0.0007], ["S", 0.686, 0.0058, 0.1151], ["O", 0.1692, 0.9621, 0.2991], ["Ba", 0.1194, 0.1135, 0.236], ["Ba", 0.8822, 0.867, 0.6807], ["Ba", 0.8043, 0.1221, 0.2976], ["Ba", 0.4194, 0.013, 0.3208], ["Al", 0.3158, 0.3957, 0.8327], ["Al", 0.4947, 0.419, 0.5493], ["Al", 0.8587, 0.2482, 0.8561], ["O", 0.5159, 0.0665, 0.4128], ["Al", 0.8052, 0.9751, 0.8193], ["O", 0.1825, 0.9591, 0.4448], ["O", 0.6532, 0.6418, 0.3804], ["Ba", 0.1196, 0.5867, 0.831], ["O", 0.2489, 0.8727, 0.7206], ["O", 0.6094, 0.546, 0.5923], ["O", 0.3107, 0.3036, 0.3747], ["Ba", 0.5339, 0.4058, 0.3127], ["O", 0.1044, 0.6561, 0.6433], ["O", 0.2133, 0.2229, 0.8154], ["O", 0.8189, 0.8684, 0.4507], ["O", 0.8742, 0.038, 0.2248], ["O", 0.2334, 0.537, 0.5048], ["Al", 0.3027, 0.9503, 0.7822], ["O", 0.9625, 0.328, 0.8052], ["O", 0.0736, 0.3309, 0.7125], ["Ba", 0.9928, 0.4831, 0.3647], ["O", 0.9441, 0.0641, 0.7695], ["O", 0.5834, 0.9655, 0.5019], ["Al", 0.1513, 0.6878, 0.7052], ["Ba", 0.4258, 0.9979, 0.5705], ["O", 0.9138, 0.7355, 0.5902], ["Ba", 0.6211, 0.7645, 0.526], ["O", 0.7409, 0.6399, 0.2771], ["Ba", 0.7442, 0.575, 0.8366], ["O", 0.1612, 0.9364, 0.6246], ["Ba", 0.1236, 0.2085, 0.6356], ["Ba", 0.6751, 0.795, 0.2232], ["O", 0.8343, 0.9814, 0.5593], ["O", 0.176, 0.7559, 0.5496], ["O", 0.8651, 0.0969, 0.8686], ["O", 0.319, 0.7996, 0.4596], ["O", 0.0602, 0.3414, 0.5746], ["Al", 0.6789, 0.2294, 0.4154], ["O", 0.3034, 0.502, 0.7868], ["O", 0.6236, 0.2502, 0.2648], ["O", 0.7679, 0.1963, 0.7335], ["Al", 0.2621, 0.0058, 0.6787], ["O", 0.4859, 0.0924, 0.7747], ["Ba", 0.3293, 0.6069, 0.6161], ["Al", 0.1833, 0.81, 0.425], ["O", 0.5515, 0.8213, 0.4122], ["O", 0.712, 0.2879, 0.4779], ["O", 0.9419, 0.7382, 0.3578], ["Ba", 0.391, 0.2227, 0.4493], ["O", 0.6831, 0.1947, 0.8359], ["Al", 0.1851, 0.3661, 0.5297], ["O", 0.183, 0.0899, 0.7108], ["O", 0.7821, 0.5133, 0.6627], ["O", 0.7913, 0.8257, 0.8459], ["O", 0.2783, 0.6394, 0.7085], ["O", 0.8063, 0.4571, 0.5632], ["O", 0.2107, 0.7902, 0.3634], ["O", 0.0566, 0.6437, 0.4528], ["O", 0.6505, 0.3545, 0.3867], ["Al", 0.735, 0.0239, 0.5992], ["Ba", 0.0402, 0.9662, 0.8843], ["Al", 0.7879, 0.7229, 0.3333], ["O", 0.7004, 0.4024, 0.758], ["O", 0.214, 0.4892, 0.3455], ["Ba", 0.247, 0.581, 0.2537], ["O", 0.5139, 0.2668, 0.5483], ["Al", 0.183, 0.6639, 0.4981], ["Al", 0.8288, 0.5548, 0.7257], ["O", 0.7926, 0.685, 0.7413], ["Al", 0.2149, 0.3353, 0.3282], ["O", 0.242, 0.4577, 0.8805], ["O", 0.0007, 0.595, 0.7402], ["O", 0.7912, 0.8868, 0.3426], ["Ba", 0.7743, 0.5614, 0.4491], ["O", 0.7132, 0.169, 0.5766], ["Ba", 0.8989, 0.3551, 0.6423], ["Al", 0.0829, 0.7612, 0.6013], ["O", 0.4913, 0.4744, 0.8495], ["Al", 0.4983, 0.921, 0.4465], ["O", 0.5458, 0.9587, 0.8935], ["Al", 0.0895, 0.7879, 0.3186], ["Al", 0.6682, 0.2369, 0.774], ["Al", 0.5412, 0.0059, 0.8306], ["O", 0.3588, 0.8619, 0.8211], ["Ba", 0.0248, 0.948, 0.518], ["Al", 0.7757, 0.5647, 0.6016], ["Al", 0.1295, 0.0931, 0.7725], ["O", 0.0501, 0.191, 0.319], ["O", 0.6395, 0.9399, 0.7974], ["O", 0.0007, 0.7159, 0.8828], ["Ba", 0.8639, 0.1591, 0.4889], ["O", 0.8251, 0.066, 0.6553], ["O", 0.4447, 0.5694, 0.2043], ["O", 0.3035, 0.3637, 0.2721], ["O", 0.436, 0.1029, 0.6619], ["O", 0.9145, 0.399, 0.8927], ["O", 0.975, 0.3715, 0.242], ["O", 0.5296, 0.4916, 0.4896], ["O", 0.5616, 0.8753, 0.6091], ["Ba", 0.3736, 0.5493, 0.42], ["O", 0.4938, 0.8787, 0.2591], ["O", 0.1576, 0.963, 0.8], ["Ba", 0.5082, 0.3592, 0.6872], ["Ba", 0.5579, 0.9528, 0.7045], ["Al", 0.7038, 0.8191, 0.4], ["Ba", 0.8494, 0.5099, 0.2266], ["Ba", 0.0482, 0.0327, 0.3827], ["O", 0.1367, 0.2245, 0.489], ["O", 0.8241, 0.222, 0.3948], ["Al", 0.6868, 0.2922, 0.5413], ["Ba", 0.5033, 0.7107, 0.8587], ["O", 0.0526, 0.6496, 0.2792], ["O", 0.3332, 0.4349, 0.6783], ["O", 0.3256, 0.3809, 0.5664], ["Al", 0.9365, 0.2282, 0.7529], ["Al", 0.2495, 0.4718, 0.7261], ["H", 0.5993, 0.2081, 0.2325], ["H", 0.4037, 0.479, 0.2212], ["H", 0.9597, 0.2927, 0.2217], ["H", 0.4824, 0.9106, 0.2273], ["H", 0.6389, 0.0119, 0.907], ["H", 0.9911, 0.6699, 0.9138], ["H", 0.8867, 0.3937, 0.9264], ["H", 0.2238, 0.4196, 0.913]]}, "structure_after_r2scan": {"lattice_angstrom": [[11.0, 0.0, 0.0], [-5.5, 9.526, 0.0], [0.0, 0.0, 27.192]], "sites_fractional": [["Mo", 0.1761, 0.708, 0.061], ["S", 0.8409, 0.3751, 0.0049], ["S", 0.8416, 0.3726, 0.1181], ["Mo", 0.3427, 0.0409, 0.0602], ["S", 0.0079, 0.7067, 0.0042], ["S", 0.0093, 0.7085, 0.1188], ["Mo", 0.1754, 0.2093, 0.0602], ["S", 0.8426, 0.8757, 0.0028], ["S", 0.842, 0.876, 0.118], ["Mo", 0.3421, 0.5409, 0.0601], ["S", 0.0088, 0.2089, 0.0027], ["S", 0.0084, 0.2069, 0.1189], ["Mo", 0.5095, 0.8755, 0.0591], ["S", 0.1743, 0.541, 0.0031], ["S", 0.1769, 0.5411, 0.1183], ["Mo", 0.5075, 0.3743, 0.0611], ["S", 0.175, 0.041, 0.0033], ["S", 0.1761, 0.0415, 0.1173], ["Mo", 0.6754, 0.7084, 0.0599], ["S", 0.3427, 0.3747, 0.0027], ["S", 0.3413, 0.376, 0.1185], ["Mo", 0.8428, 0.0424, 0.0607], ["S", 0.5086, 0.7076, 0.0019], ["S", 0.5079, 0.7092, 0.1165], ["Mo", 0.6741, 0.2067, 0.0611], ["S", 0.341, 0.8738, 0.0024], ["S", 0.3443, 0.8751, 0.1178], ["Mo", 0.8407, 0.5415, 0.0615], ["S", 0.509, 0.2083, 0.0032], ["S", 0.5072, 0.2068, 0.1185], ["Mo", 0.0075, 0.874, 0.0608], ["S", 0.6748, 0.5403, 0.0033], ["S", 0.6732, 0.5422, 0.1188], ["Mo", 0.0096, 0.3741, 0.0609], ["S", 0.6775, 0.0437, 0.0029], ["S", 0.6751, 0.0395, 0.1184], ["O", 0.1709, 0.952, 0.2968], ["Ba", 0.1253, 0.1082, 0.2363], ["Ba", 0.8829, 0.8563, 0.6791], ["Ba", 0.8144, 0.123, 0.2971], ["Ba", 0.4224, 0.0074, 0.3204], ["Al", 0.3042, 0.38, 0.8349], ["Al", 0.4979, 0.41, 0.5482], ["Al", 0.8668, 0.2313, 0.8563], ["O", 0.5212, 0.0597, 0.4115], ["Al", 0.8038, 0.958, 0.818], ["O", 0.1848, 0.9509, 0.4436], ["O", 0.6595, 0.6361, 0.3796], ["Ba", 0.116, 0.5754, 0.8275], ["O", 0.2524, 0.8625, 0.7211], ["O", 0.6117, 0.5375, 0.5912], ["O", 0.318, 0.2939, 0.3719], ["Ba", 0.5427, 0.4006, 0.3134], ["O", 0.1113, 0.6501, 0.6418], ["O", 0.2019, 0.2059, 0.8188], ["O", 0.8247, 0.8648, 0.4491], ["O", 0.8759, 0.0329, 0.2187], ["O", 0.2453, 0.5361, 0.5065], ["Al", 0.3053, 0.9395, 0.7827], ["O", 0.9664, 0.3138, 0.805], ["O", 0.0762, 0.3185, 0.7121], ["Ba", 0.0025, 0.4766, 0.3663], ["O", 0.9433, 0.0486, 0.7688], ["O", 0.5903, 0.9578, 0.5003], ["Al", 0.154, 0.6784, 0.704], ["Ba", 0.4315, 0.9877, 0.5695], ["O", 0.9162, 0.7283, 0.5897], ["Ba", 0.6304, 0.7591, 0.525], ["O", 0.7495, 0.6361, 0.2769], ["Ba", 0.7308, 0.5583, 0.8336], ["O", 0.1624, 0.9284, 0.6252], ["Ba", 0.1279, 0.1984, 0.6345], ["Ba", 0.6762, 0.7895, 0.2284], ["O", 0.8428, 0.9764, 0.5594], ["O", 0.177, 0.7532, 0.5477], ["O", 0.8668, 0.077, 0.868], ["O", 0.3249, 0.795, 0.4594], ["O", 0.063, 0.3296, 0.5726], ["Al", 0.6851, 0.222, 0.4141], ["O", 0.3023, 0.4883, 0.7871], ["O", 0.6344, 0.2453, 0.2648], ["O", 0.7697, 0.1842, 0.7342], ["Al", 0.2653, 0.9955, 0.679], ["O", 0.4894, 0.0827, 0.7773], ["Ba", 0.3388, 0.5974, 0.616], ["Al", 0.1891, 0.8032, 0.4244], ["O", 0.5542, 0.8125, 0.4103], ["O", 0.7173, 0.2799, 0.4766], ["O", 0.9489, 0.7323, 0.3581], ["Ba", 0.3964, 0.2137, 0.4487], ["O", 0.6913, 0.1879, 0.8374], ["Al", 0.1915, 0.3604, 0.5286], ["O", 0.1905, 0.0831, 0.7119], ["O", 0.7853, 0.5044, 0.6612], ["O", 0.7877, 0.8082, 0.8448], ["O", 0.2782, 0.627, 0.7088], ["O", 0.8091, 0.4506, 0.5612], ["O", 0.2184, 0.7859, 0.3626], ["O", 0.064, 0.6345, 0.4513], ["O", 0.6606, 0.3497, 0.3855], ["Al", 0.7418, 0.0178, 0.599], ["Ba", 0.0347, 0.9448, 0.883], ["Al", 0.7956, 0.7171, 0.3335], ["O", 0.7019, 0.391, 0.757], ["O", 0.2236, 0.483, 0.3432], ["Ba", 0.2525, 0.5737, 0.2529], ["O", 0.5175, 0.2575, 0.5472], ["Al", 0.1899, 0.6591, 0.4979], ["Al", 0.8287, 0.5449, 0.7242], ["O", 0.7885, 0.6726, 0.7399], ["Al", 0.2245, 0.3294, 0.326], ["O", 0.235, 0.4493, 0.8822], ["O", 0.0014, 0.5866, 0.7386], ["O", 0.7955, 0.8802, 0.3404], ["Ba", 0.7807, 0.5554, 0.4494], ["O", 0.7186, 0.1621, 0.5757], ["Ba", 0.9055, 0.3488, 0.6407], ["Al", 0.086, 0.7545, 0.6005], ["O", 0.4796, 0.4582, 0.8527], ["Al", 0.5039, 0.914, 0.4452], ["O", 0.5483, 0.9488, 0.8946], ["Al", 0.0949, 0.78, 0.3184], ["Al", 0.6727, 0.2273, 0.7747], ["Al", 0.5432, 0.9967, 0.8313], ["O", 0.3591, 0.8507, 0.8226], ["Ba", 0.0332, 0.9431, 0.5182], ["Al", 0.7786, 0.5568, 0.6003], ["Al", 0.1305, 0.0815, 0.7731], ["O", 0.0579, 0.1867, 0.3162], ["O", 0.6388, 0.928, 0.798], ["O", 0.9836, 0.684, 0.8825], ["Ba", 0.8699, 0.1516, 0.4886], ["O", 0.8303, 0.0602, 0.6554], ["O", 0.4581, 0.5587, 0.2003], ["O", 0.3124, 0.3583, 0.2693], ["O", 0.4394, 0.0886, 0.6619], ["O", 0.9436, 0.3683, 0.9007], ["O", 0.9837, 0.3651, 0.2347], ["O", 0.5331, 0.4828, 0.4884], ["O", 0.5688, 0.8678, 0.6084], ["Ba", 0.3787, 0.5395, 0.4206], ["O", 0.4903, 0.8688, 0.2571], ["O", 0.1591, 0.9511, 0.8007], ["Ba", 0.5114, 0.3466, 0.6838], ["Ba", 0.5621, 0.9433, 0.7034], ["Al", 0.7082, 0.8136, 0.3987], ["Ba", 0.8549, 0.5052, 0.2281], ["Ba", 0.0528, 0.0295, 0.3833], ["O", 0.1468, 0.2256, 0.485], ["O", 0.8288, 0.2123, 0.3925], ["Al", 0.6913, 0.2843, 0.5401], ["Ba", 0.4942, 0.696, 0.8569], ["O", 0.0579, 0.6377, 0.2805], ["O", 0.3386, 0.426, 0.6785], ["O", 0.3289, 0.3702, 0.5661], ["Al", 0.9383, 0.2146, 0.752], ["Al", 0.2515, 0.4599, 0.7258], ["H", 0.6131, 0.2021, 0.2327], ["H", 0.4137, 0.4696, 0.2186], ["H", 0.9632, 0.2826, 0.2156], ["H", 0.4842, 0.9071, 0.2258], ["H", 0.6437, 0.998, 0.9065], ["H", 0.9833, 0.6447, 0.9141], ["H", 0.8745, 0.3724, 0.9208], ["H", 0.1527, 0.3957, 0.9023]]}, "definitions": "The barrier for holes is the channel's valence edge less the insulator's, and that for electrons is the insulator's conduction edge less the channel's. By our own rule, the glass's valence edge passes over one filled level for every 20 anions, which in oxides usually puts it 0.2 to 0.7 eV under the highest, and with nitrogen can put it further. Its conduction edge passes over up to as many empty levels that are spread over fewer than ten atoms.", "notes_on_the_results": {"why_null": "Most of this design's stacks have no gap, so charge can cross their interfaces and pin the line-up. The mean barriers are left null, as are those of each stack with no gap."}, "run_times": ["r²SCAN and HSE06 on the channel in our DFT code, 2 runs (3 to 12 atoms): 8 to 30 s each on 16 vCPUs (AMD EPYC, Intel Xeon).", "melt, quench and vibrations of the glass with PET-MAD, 6 runs (108 atoms): 2,791 to 3,076 s each on 4 vCPUs (AMD EPYC).", "r²SCAN relaxation of the glass in our DFT code, 6 runs (108 atoms): 156 to 1,293 s each on 16 vCPUs (AMD EPYC, Intel Xeon).", "levels of the glass in our DFT code, once with HSE06 and twice with dielectric-dependent PBE0, 6 runs (108 atoms): 213 to 535 s each on 16 vCPUs (AMD EPYC, Intel Xeon).", "melt and quench of the film with PET-MAD, 16 runs (129 atoms): 1,445 to 2,740 s each on 4 vCPUs (AMD EPYC, Intel Xeon).", "relaxation of the sheet on the film with PET-MAD and D3, 16 runs (165 atoms): 342 to 574 s each on 4 vCPUs (AMD EPYC).", "r²SCAN+rVV10 relaxation of the stack in our DFT code, 16 runs (165 atoms): 87 to 425 s each on 16 vCPUs (AMD EPYC, Intel Xeon)."]}